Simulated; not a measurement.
{"formula": "CuInTe2", "space_group": "R3m", "property": "orbital make-up of the electronic states", "method": {"name": "r²SCAN+rVV10, with Löwdin's projections of the states", "program": "our DFT code", "known_error": "In our tests on 61 crystals, our DFT code and VASP agreed within 0.05 eV on a centre and 1 point on a share nine times in ten, but another choice of orbitals often changes a share by 10 to 60% of itself, and typically moves a centre by 0.1 eV, or by 0.3 for an early metal's d and 0.7 for a metal's p."}, "notes": ["Our DFT code projects the states on free atoms' orbitals, made orthogonal by Löwdin's method, and our own script averages over energy, so counts and shares are approximate.", "A shell's centre is the mean energy of the middle 80% of its filled states, over all its element's atoms, and its marks are the means around their 10% and 90% points. Its count includes its share of the bonds, so a formally empty shell has one too.", "Energies are from the Fermi level, and states are counted down to −12 eV, or −17 for In 5s, In 5p, Te 5s and Te 5p. A shell may have gaps between its marks, so its centre is a mean and needn't be a level. Weight in a distant band can pull a mark far out, and the centre too.", "Densities of states are of both spins, and are converged to about 5%, except beside narrow peaks and in dips. Those at the Fermi level are averaged over about 0.1 eV, so beside a steep edge they take in its tail.", "The rest of the states lies in shells that aren't named, such as most elements' outer s, or in no orbital, as between the atoms. Most metals' empty p shells aren't projected on, so their neighbours' counts and shares take in part of that weight.", "These states are calculated without spin–orbit coupling, which would split In 5p and Te 5p.", "The remaining notes are on the crystal's structure and ground state.", "r²SCAN+rVV10 puts Cu's and Ag's filled d levels too high, so such a compound's gap is typically 0.6 to 1.1 eV too narrow, and can close."], "values": {"filled_shells": {"Cu 3d": {"electrons_per_atom": 9.8, "centre_eV": -2.55, "lower_mark_eV": -3.8, "upper_mark_eV": -1.5}, "In 5s": {"electrons_per_atom": 1.2, "centre_eV": -6.88, "lower_mark_eV": -11.8, "upper_mark_eV": -3.3}, "In 5p": {"electrons_per_atom": 1.7, "centre_eV": null, "lower_mark_eV": null, "upper_mark_eV": -2.1}, "Te 5s": {"electrons_per_atom": 1.7, "centre_eV": -12.14, "lower_mark_eV": -13.0, "upper_mark_eV": -8.3}, "Te 5p": {"electrons_per_atom": 4.5, "centre_eV": -3.72, "lower_mark_eV": -6.1, "upper_mark_eV": -1.4}}, "states_at_the_fermi_level_per_eV_per_atom": 0.075, "mean_states_per_eV_per_atom_in_ranges_from_the_fermi_level": {"−1.5 to 0 eV": 0.36, "−0.3 to 0 eV": 0.11, "0 to 0.3 eV": 0.077, "0 to 1.5 eV": 0.35}, "shares_at_the_fermi_level_percent": {"Te 5p": 52, "Cu 3d": 22, "In 5s": 15, "In 5p": 4, "Te 5s": 3, "the rest": 4}, "states_at_the_fermi_level_per_eV_per_atom_of_its_element": {"Cu 3d": 0.065, "In 5s": 0.045, "In 5p": 0.013, "Te 5s": 0.004, "Te 5p": 0.077}}, "structure": {"cell": {"a": 4.368, "c": 21.603}, "sites": [["Cu", "3a", 0, 0, 0], ["In", "3a", 0, 0, 0.4813], ["Te", "3a", 0, 0, 0.3551], ["Te", "3a", 0, 0, 0.8771]], "relaxed_in": "r²SCAN+rVV10", "starting_structure": "a calculated one from the Materials Project"}, "ground_state": {"method": "r²SCAN+rVV10", "program": "our DFT code", "energy_above_hull_meV_per_atom": 50, "magnetic_order": "none"}, "notes_on_the_results": {"notes": ["Part of In 5p lies far down, among the s bands, which pull its lower mark down to −12.4 eV, and can pull its centre too, which comes out at −5.51 eV, so neither is given as a value.", "Within 1.5 eV of the Fermi level the density of states, per eV and atom and averaged over about 0.1 eV, is highest (0.94) at the lower end of that range. Within 1.5 eV of the Fermi level it is lowest (0.060) at +0.05 eV.", "The remaining notes are on the crystal's structure and ground state.", "The crystal lies 50 meV per atom above another structure of this formula, a measured one (COD 1542207) in space group I-42d."]}, "run_times": {"this_property": ["Our DFT code, r²SCAN+rVV10 single point with density of states (4 atoms, 10×10×10 k-mesh, 18×18×18 k-mesh for the density of states): 24 s on 16 vCPUs (AMD EPYC)."]}}